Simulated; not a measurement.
{"formula": "Cs2Na3Cl5", "space_group": "Immm", "property": "relaxed structure and formation energy", "method": {"name": "r²SCAN+rVV10", "program": "dft"}, "notes": ["A learned potential took the relaxation's first steps, and DFT finished it. No distortion of lower symmetry was looked for, except any that an order of spins or orbitals brings, so the crystal may be unstable against one.", "The hull is built from a list of measured and predicted phases of these elements, in the same method. Most of those were relaxed by a learned potential and then loosely by DFT, which in a few left the potential's cell as it was.", "A label such as Na1 counts that element's sites, in the structure's order.", "The formation energy is relative to bcc Cs, bcc Na and Cl₂ molecules.", "Our list of phases has no other structure of this formula, so none was compared.", "The gap of a halide in r²SCAN+rVV10 is typically 25 to 35% too narrow, by our tests."], "values": {"formation_energy_eV_per_atom": -2.164, "energy_above_hull_meV_per_atom": 61, "cohesive_energy_eV_per_atom": 3.32, "band_gap_eV": 4.89, "gap_is_direct": true, "least_direct_gap_eV": 4.89, "density_g_per_cm3": 2.8, "volume_Å3_per_atom": 30.35, "magnetic_order": "none", "dimensions_of_bonding": 3, "is_polar": false, "nearest_neighbours_Å": {"Na–Cl": 2.68, "Cs–Cl": 3.52}, "neighbours": {"Cs": "8 Cl (2 at 3.52, 4 at 3.53 and 2 at 3.57 Å) [CsCl₈ cube]", "Na1": "4 Cl (2 at 2.68 and 2 at 2.74 Å) [NaCl₄ square]", "Na2": "5 Cl (1 at 2.69, 2 at 2.71 and 2 at 2.75 Å) [NaCl₅ trigonal bipyramid]", "Cl1": "2 Na at 2.74 Å (180° apart) and 4 Cs at 3.52 Å", "Cl2": "2 Na at 2.68 and 2.69 Å (180° apart) and 4 Cs at 3.53 Å", "Cl3": "4 Na (2 at 2.71 and 2 at 2.75 Å) and 2 Cs at 3.57 Å"}, "shortest_distances_of_other_pairs_Å": {"Na–Na": 3.92}, "lowest_mixture_of_other_formulas": [{"formula": "NaCl", "space_group": "Fm-3m", "share_of_atoms": 0.6, "formation_energy_eV_per_atom": -2.147, "structure_is_from": "the Materials Project"}, {"formula": "CsCl", "space_group": "Pm-3m", "share_of_atoms": 0.4, "formation_energy_eV_per_atom": -2.341, "structure_is_from": "the Materials Project"}], "energy_above_that_mixture_meV_per_atom": 61}, "structure": {"cell": {"a": 4.438, "b": 5.489, "c": 24.918}, "sites": [["Cs", "4i", 0, 0, 0.3902], ["Na", "2a", 0, 0, 0], ["Na", "4i", 0, 0, 0.2156], ["Cl", "2d", 0.5, 0, 0.5], ["Cl", "4i", 0, 0, 0.1077], ["Cl", "4j", 0.5, 0, 0.2781]], "relaxed_in": "r²SCAN+rVV10", "before_relaxation": {"source": "a calculated one from the Open Quantum Materials Database", "space_group": "Immm", "cell": {"a": 4.552, "b": 5.512, "c": 24.855}, "sites": [["Cs", "4i", 0, 0, 0.3899], ["Na", "2a", 0, 0, 0], ["Na", "4i", 0, 0, 0.2161], ["Cl", "2d", 0.5, 0, 0.5], ["Cl", "4i", 0, 0, 0.1076], ["Cl", "4j", 0.5, 0, 0.2775]]}}, "notes_on_the_results": {"notes": ["Through its 4 Cl, Na1 shares corners with 4 Na (Na–Cl–Na 180°). Through its 5 Cl, Na2 shares edges with 4 Na, and corners with 5 Na (Na–Cl–Na 110 to 180°). That count leaves out Cs.", "The relaxed crystal is itself among the listed phases, one from OQMD.", "No moments survive from a start with parallel spins.", "The band gap is direct, at Γ."], "on_the_method": {"known_error": "On compounds with a large volume per atom in our tests, it missed measured formation enthalpies by 0.06 eV per atom and volumes by 1.7% on average. Its competing phases and elements may have used any of our builds. Put on one zero, their energies agreed within 0.13 meV per atom in nine of ten, but about one magnetic run in fifty ended in another state."}}, "run_times": {"relaxation_and_ground_state": ["The learned potential PET-MAD, first guess at the structure, which DFT may not use (10 atoms): 11 s on 4 vCPUs (AMD EPYC).", "r²SCAN+rVV10 single point, 2 runs (10 atoms): 22 s (35 k-points, spin-polarised) and 23 s (144 k-points) on 4 vCPUs (Intel Xeon).", "r²SCAN+rVV10 relaxation (10 atoms, 35 k-points, 5 steps): 21 s on 4 vCPUs (Intel Xeon).", "r²SCAN+rVV10 single point with band energies (10 atoms, 35 k-points, bands at 54 k-points): 4 s on 16 vCPUs (AMD EPYC).", "r²SCAN+rVV10 single point with band energies (10 atoms, 35 k-points, bands at 29 k-points): 19 s on 4 vCPUs (Intel Xeon).", "Together these used 7.5 vCPU-minutes."]}}